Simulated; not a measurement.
{"formula": "Ce3CrN6", "space_group": "Cmc2_1", "property": "refractive index and optical absorption", "method": {"name": "r²SCAN by independent particles, moved to HSE06's gap, without excitons, local fields, phonons or spin–orbit coupling", "program": "dft", "known_error": "In our tests on 54 crystals with direct gaps over 1.2 eV, it missed the refractive index measured below the gap by 3% on average, while Abbe numbers were about a quarter too high, and absorption near the edge was often only half the measured."}, "notes": ["r²SCAN misplaces the f levels of Ce, so the transitions from or to them are unreliable.", "The onsets share the error of HSE06's gap. In our three tests on gaps that end in an empty f level, HSE06 without spin–orbit coupling lay 0 to 1.1 eV above the measured optical gap.", "Coordinates of k are in the reciprocal axes of the conventional cell.", "The remaining notes are on the crystal's structure and ground state.", "The gap in r²SCAN is typically 20 to 30% too narrow, by our tests."], "caution": "Some of these results are doubtful; see the notes after them.", "values": {"refractive_index_at_long_wavelengths": 3.09, "electronic_permittivity": 9.56, "refractive_index_at_589_nm": 3.65, "refractive_index_at_589_nm_by_polarisation": {"along a": 3.61, "along b": 3.58, "along c": 3.75}, "birefringence_at_long_wavelengths": 0.128, "birefringence_at_589_nm": 0.172, "abbe_number": null, "onset_of_direct_absorption_at_1_per_μm_eV": 2.42, "onset_above_band_gap_eV": 0.06, "onset_of_direct_absorption_at_10_per_μm_eV": 2.56, "direct_absorption_at_589_nm_per_μm": 0, "efficiency_of_an_ideal_solar_cell_0.5_μm_thick_by_direct_absorption_percent": 13.9}, "structure": {"cell": {"a": 9.1, "b": 11.562, "c": 5.462}, "sites": [["Ce", "4a", 0, 0.1046, 0], ["Ce", "8b", 0.1992, 0.3942, 0.0241], ["Cr", "4a", 0, 0.3047, 0.5791], ["N", "4a", 0, 0.2914, 0.2591], ["N", "4a", 0, 0.4427, 0.6923], ["N", "8b", 0.1469, 0.2416, 0.7279], ["N", "8b", 0.1599, 0.0083, 0.269]], "relaxed_in": "r²SCAN", "starting_structure": "a calculated one from the Alexandria database"}, "ground_state": {"method": "r²SCAN", "program": "dft", "energy_above_hull_meV_per_atom": 0, "magnetic_order": "none"}, "notes_on_the_results": {"notes": ["Every transition is moved up by 0.92 eV, which makes the least direct gap 2.37 eV, as in HSE06. That is also its band gap, to within 0.02 eV.", "The transition across r²SCAN's least direct gap, at the zone-boundary point k = (0, 1, 0), is forbidden or nearly so: its Kane energy 2|p|²/m is under 0.01 eV. No transition at that point up to 3.0 eV higher has a mean Kane energy of 1 eV.", "The polarisations' onsets lie close together: their spread, from where one reaches 1 per μm to where all do, is 0.08 eV.", "Up to 9 eV, the mean ε₂, smoothed by 0.1 eV, has a peak of 14 at 2.9 eV.", "The mean index rises by 1.1919 from 656 to 486 nm, for an Abbe number of 2.2, which doesn't count, since the crystal absorbs at or near those wavelengths.", "Sunlight (AM1.5G) offers 8.0 mA/cm² above the band gap of 2.36 eV, of which a film 500 nm thick on a mirror, with no reflection at its front, absorbs 7.3. With only the radiative loss of a perfect absorber with that gap, a film's efficiency would be 13.9%.", "Spin–orbit coupling, which is left out, narrows the band gap by 0.09 eV, and may move the onsets by as much."]}, "run_times": {"this_property": ["HSE06 single point with band energies (20 atoms, 54 k-points, bands at 7 k-points): 3.4 min on 16 vCPUs (AMD EPYC).", "r²SCAN single point with independent-particle optics (20 atoms, 54 k-points, 224 bands, k·p interpolation between the k-points): 4.5 min on 4 vCPUs (Intel Xeon).", "r²SCAN single point with independent-particle optics (20 atoms, 54 k-points, 1 k-point for the optics, 109 empty bands): 2.3 min on 4 vCPUs (Intel Xeon).", "Together these used 81 vCPU-minutes."]}}